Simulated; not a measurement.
{"formula": "K2O2", "space_group": "Cmce", "property": "relaxed structure and ground state", "method": {"name": "rVV10", "program": "VASP 6.6.1", "in_general": "The crystal is relaxed with density functional theory in VASP, a plane-wave PAW code, using rVV10, a nonlocal van der Waals functional, with spin. DFT starts from a learned potential's guess (PET-MAD or PET-OMat) where that lies near the starting structure, and from the starting structure too where the guess goes far. A few collinear magnetic orders are tried wherever a moment survives, and the relaxation keeps the starting symmetry unless such an order lowers it. All this is at 0 K, for perfectly ordered crystals, without zero-point energy, spin–orbit coupling or a Hubbard U. VASP gives the energies, forces and stresses, and our own optimiser moves the atoms and the cell, with the stress corrected for the finite cutoff."}, "notes": ["Its formula, as written here, counts as 2 formula units."], "values": {"volume_Å3_per_atom": 18.96, "density_g_per_cm3": 2.41, "formation_energy_eV_per_atom": -1.251, "band_gap_eV": 2.25, "least_direct_gap_eV": 2.33, "magnetic_order": "none"}, "structure": {"cell": {"a": 6.744, "b": 6.97, "c": 6.452}, "sites": [["K", "8e", 0.25, 0.1604, 0.25], ["O", "8f", 0, 0.0888, 0.5713]], "relaxed_in": "rVV10", "starting_structure": "a measured one from the Crystallography Open Database", "before_relaxation": {"space_group": "Cmce", "cell": {"a": 6.736, "b": 7.001, "c": 6.479}, "sites": [["K", "8e", 0.25, 0.16, 0.25], ["O", "8f", 0, 0.088, 0.566]]}}, "measured": ["Measured at an unlisted temperature: a = 6.736 Å, b = 7.001 Å and c = 6.479 Å (Wyckoff, Crystal Structures, volume 1, 1963; COD 9008989). The relaxed volume is 0.7% smaller. In the measured cell, the relaxed fractional coordinates put every atom within 0.04 Å of its measured place. One O atom's nearest O in the measured crystal lies at 1.50 Å, and in the relaxed one those two lie 1.54 Å apart. Either the calculation or the measurement may be at fault, since published coordinates are often much less sure than the cell."], "notes_on_the_results": {"notes": ["Relaxed K₂O₂ (its formula unit is taken as KO): space group Cmce, 8 atoms in the primitive cell, 18.96 Å³ per atom, 2.41 g/cm³", "Neighbours: K has 6 O (2 at 2.68, 2 at 2.69 and 2 at 2.72 Å). O has 1 O at 1.54 Å and 6 K (2 at 2.68, 2 at 2.69 and 2 at 2.72 Å). The shortest K–K distance is 3.37 Å.", "Formation energy: −1.251 eV per atom, from bcc K (space group Im-3m) and O₂ molecules.", "Magnetism: no moments survive from a start with parallel spins.", "Band gap (rVV10): 2.25 eV, indirect, from the zone-boundary point k = (0, 1, 0) to a point near k = (0, 0.33, 0). The least direct gap is 2.33 eV, at a point near k = (0, 0.33, 0). Here k is in the reciprocal axes of the conventional cell."]}, "run_times": {"this_calculation": ["VASP, rVV10 single point, 2 runs (8 atoms): 43 s (32 k-points, spin-polarised, light settings) and 51 s (144 k-points) on 16 vCPUs (AMD EPYC).", "The learned potential PET-OMat, finite-difference Hessian to precondition DFT's relaxation (8 atoms): 10 s on 4 vCPUs (AMD EPYC).", "VASP, rVV10 relaxation (8 atoms, 32 k-points, 3 steps): 71 s on 16 vCPUs (AMD EPYC).", "VASP, rVV10 single point with band energies (8 atoms, 72 k-points, bands at 104 k-points): 71 s on 16 vCPUs (AMD EPYC).", "Together these used 64 vCPU-minutes."]}}